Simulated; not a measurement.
{"formula": "NaEuHgSb", "space_group": "F-43m", "property": "Mössbauer parameters", "of": {"nucleus": "151Eu"}, "method": {"name": "r²SCAN+rVV10", "program": "dft", "known_error": "In our tests its isomer shifts missed 26 measured ones by 1.3 mm/s on average, of a range of 14."}, "notes": ["The parameters are for atoms at rest. Velocities are for the γ ray of 21.54 keV.", "The isomer shift is against EuF₃, from the density at the nucleus by a straight line that is fitted to the measured shifts of 26 sites. It spreads the shifts of Eu(II) about half as widely again as they are measured. For Eu(III) it has held only in oxides and a fluoride. Beside Cl and Br, r²SCAN left that ion partly divalent, and its shift 4 mm/s too low.", "The values leave out spin–orbit coupling.", "The remaining notes are on the crystal's structure and ground state.", "r²SCAN can make the volume of a compound of divalent Eu 5% too small.", "r²SCAN puts europium's filled 4f states too high, so the real gap may be much wider than r²SCAN's.", "The ground state's two gaps alone don't show whether spin–orbit coupling has inverted the bands.", "With spin–orbit coupling a gap in r²SCAN+rVV10 is usually too narrow, unless the bands are inverted, so it needn't be nearer the real one than the gap without.", "r²SCAN+rVV10 can choose the wrong magnetic order, or give one to a crystal that really has none."], "values": {"sites": {"Eu": {"isomer_shift_mm_per_s": -9.8, "quadrupole_coupling_mm_per_s": 0}}}, "structure": {"cell": {"a": 7.61}, "sites": [["Na", "4a", 0, 0, 0], ["Eu", "4b", 0.5, 0.5, 0.5], ["Hg", "4c", 0.25, 0.25, 0.25], ["Sb", "4d", 0.75, 0.75, 0.75]], "relaxed_in": "r²SCAN+rVV10", "starting_structure": "a calculated one from the Open Quantum Materials Database"}, "ground_state": {"method": "r²SCAN+rVV10", "program": "dft", "energy_above_hull_meV_per_atom": 0, "magnetic_order": "ferromagnetic"}, "notes_on_the_results": {"notes": ["No hyperfine field is given, since in our tests at Eu and Gd its contact part was 3 to 8 times the whole measured field."]}, "run_times": {"this_property": ["r²SCAN+rVV10 single point with electric field gradients (4 atoms, 432 k-points, spin-polarised): 25 s on 4 vCPUs (Intel Xeon)."]}}